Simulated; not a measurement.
{"formula": "CeAg3Br2Cl6", "space_group": "C2/m", "property": "orbital make-up of the electronic states", "method": {"name": "r²SCAN+rVV10, with Löwdin's projections of the states", "program": "our DFT code", "known_error": "In our tests on 61 crystals, our DFT code and VASP agreed within 0.05 eV on a centre and 1 point on a share nine times in ten, but another choice of orbitals often changes a share by 10 to 60% of itself, and typically moves a centre by 0.1 eV, or by 0.3 for an early metal's d and 0.7 for a metal's p."}, "notes": ["Our DFT code projects the states on free atoms' orbitals, made orthogonal by Löwdin's method, and our own script averages over energy, so counts and shares are approximate.", "A shell's centre is the mean energy of the middle 80% of its filled states, over all its element's atoms, and its marks are the means around their 10% and 90% points. Its count includes its share of the bonds, so a formally empty shell has one too.", "Energies are from the Fermi level, and states are counted down to −12 eV, or −17 for Ce 5d, Br 4p and Cl 3p. A shell may have gaps between its marks, so its centre is a mean and needn't be a level. Weight in a distant band can pull a mark far out, and the centre too.", "Densities of states are of both spins, and are converged to about 5%, except beside narrow peaks and in dips. Those at the Fermi level are averaged over about 0.1 eV, so beside a steep edge they take in its tail.", "The rest of the states lies in shells that aren't named, such as most elements' outer s, or in no orbital, as between the atoms. Most metals' empty p shells aren't projected on, so their neighbours' counts and shares take in part of that weight.", "The d shell of Ce is wide enough to take in part of the neighbours' states, so its weight in the filled states and at the Fermi level can be too high.", "These states are calculated without spin–orbit coupling, which would split Br 4p and Ce 4f.", "The remaining notes are on the crystal's structure and ground state.", "r²SCAN leaves the 4f electron of trivalent Ce at the Fermi level, which can make an insulator a metal. A partly filled 4f shell has several states in r²SCAN, and a calculation can end in one that is up to 0.1 eV per atom above the lowest."], "caution": "The crystal's structure or ground state is in some doubt; see the notes after the results.", "values": {"filled_shells": {"Ag 4d": {"electrons_per_atom": 9.8, "centre_eV": -2.71, "lower_mark_eV": -4.1, "upper_mark_eV": -0.9}, "Ce 5d": {"electrons_per_atom": 1.9, "centre_eV": null, "lower_mark_eV": null, "upper_mark_eV": -2.1}, "Ce 4f": {"electrons_per_atom": 1.0, "centre_eV": -1.8, "lower_mark_eV": -3.2, "upper_mark_eV": -0.4}, "Br 4p": {"electrons_per_atom": 5.4, "centre_eV": -2.12, "lower_mark_eV": -4.4, "upper_mark_eV": -0.4}, "Cl 3p": {"electrons_per_atom": 5.4, "centre_eV": -2.88, "lower_mark_eV": -4.2, "upper_mark_eV": -1.2}}, "states_at_the_fermi_level_per_eV_per_atom": 0.58, "mean_states_per_eV_per_atom_in_ranges_from_the_fermi_level": {"−1.5 to 0 eV": 0.83, "−0.3 to 0 eV": 0.64, "0 to 0.3 eV": 0.28, "0 to 1.5 eV": 0.83}, "shares_at_the_fermi_level_percent": {"Br 4p": 37, "Ag 4d": 34, "Cl 3p": 18, "Ce 4f": 7, "Ce 5d": 1, "the rest": 3}, "states_at_the_fermi_level_per_eV_per_atom_of_its_element": {"Ag 4d": 0.8, "Ce 5d": 0.076, "Ce 4f": 0.45, "Br 4p": 1.29, "Cl 3p": 0.2}}, "structure": {"cell": {"a": 13.289, "b": 7.709, "c": 6.048, "beta": 92.72}, "sites": [["Ag", "2a", 0, 0, 0], ["Ag", "4f", 0.25, 0.25, 0.5], ["Ce", "2d", 0, 0.5, 0.5], ["Br", "4i", 0.1704, 0, 0.241], ["Cl", "4i", 0.3463, 0, 0.7592], ["Cl", "8j", 0.0846, 0.2508, 0.7495]], "relaxed_in": "r²SCAN+rVV10", "starting_structure": "a calculated one from the Alexandria database"}, "ground_state": {"method": "r²SCAN+rVV10", "program": "our DFT code", "energy_above_hull_meV_per_atom": 33, "magnetic_order": "none"}, "notes_on_the_results": {"notes": ["Part of Ce 5d lies far down, among the s bands, which pull its lower mark down to −15.1 eV, and can pull its centre too, which comes out at −5.23 eV, so neither is given as a value.", "Within 1.5 eV of the Fermi level the density of states, per eV and atom and averaged over about 0.1 eV, is highest (2.76) at +0.60 eV. It stays above half of that from +0.48 to +0.93 eV. Within 1.5 eV of the Fermi level it is lowest (0.000) at the upper end of that range.", "The remaining notes are on the crystal's structure and ground state.", "By the formula's charges, there are holes on its Ag or its anions, which r²SCAN+rVV10 may spread too far. So the real crystal may have moments or a gap, as most other salts with such holes do in our calculations."]}, "run_times": {"this_property": ["Our DFT code, r²SCAN+rVV10 single point with density of states (12 atoms, 6×6×6 k-mesh, 1,100-point k-mesh for the density of states): 77 s on 16 vCPUs (Intel Xeon)."]}}